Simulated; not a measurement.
{"formula": "Sr2Au7Zn12", "space_group": "P-6", "property": "plasma frequency and Fermi velocity", "method": {"name": "r²SCAN", "program": "The DFT code and BoltzTraP2 26.3.1", "known_error": "In our tests on 28 metals, its plasma frequencies missed the measured ones by 13% in the median and were mostly too high, most of all in the magnets Fe and FeSn, at 1.7 and 2.6 times the measured."}, "notes": ["BoltzTraP2 interpolated the bands from 1232 irreducible k-points. The sums over the Fermi surface are at 300 K, without spin–orbit coupling. The plasma frequency is Drude's, unscreened. All electrons are taken to have one mean free path λ, which isn't calculated. Correlations that make electrons heavier are left out."], "values": {"plasma_frequency_eV": 4.48, "rms_fermi_velocity_1e5_m_per_s": 6.63, "resistivity_times_mean_free_path_1e-16_ohm_m2": 17.9, "lowest_plasma_frequency_eV": 3.84, "highest_plasma_frequency_eV": 5.55, "resistivity_times_mean_free_path_along_best_axis_1e-16_ohm_m2": 11.7, "resistivity_times_mean_free_path_along_worst_axis_1e-16_ohm_m2": 24.3}, "structure": {"cell": {"a": 10.11, "c": 4.263}, "sites": [["Sr", "1a", 0, 0, 0], ["Sr", "1d", "1/3", "2/3", 0.5], ["Au", "1e", "2/3", "1/3", 0], ["Au", "3j", 0.0283, 0.4689, 0], ["Au", "3k", 0.2473, 0.2419, 0.5], ["Zn", "3j", 0.1536, 0.7688, 0], ["Zn", "3j", 0.3748, 0.2013, 0], ["Zn", "3k", 0.0122, 0.2878, 0.5], ["Zn", "3k", 0.5558, 0.4129, 0.5]], "relaxed_in": "r²SCAN", "starting_structure": "a calculated one from the Alexandria database"}, "ground_state": {"method": "r²SCAN", "program": "dft", "energy_above_hull_meV_per_atom": 18, "magnetic_order": "none"}, "notes_on_the_results": {"notes": ["The plasma frequency is 3.84 eV in the ab plane and 5.55 along c, with a root mean square of 4.48. On their own k-mesh, these sums have 0.31 states per eV and atom at the Fermi level.", "The resistivity times λ is 24.3 × 10⁻¹⁶ Ω m² in the ab plane and 11.7 along c, with a harmonic mean of 17.9."]}, "run_times": {"this_property": ["r²SCAN single point with band energies, 10 runs (21 atoms, 144 k-points): from 25 s (bands at 30 k-points) to 7.2 min (bands at 616 k-points) on 16 vCPUs (Intel Xeon), summing to 31 min.", "BoltzTraP2, band interpolation and Boltzmann transport, 5 runs (21 atoms, 10 bands): from 6 s (30 irreducible k-points) to 15 s (1,232 irreducible k-points) on 4 vCPUs (AMD EPYC), summing to 42 s.", "Together these used 8.3 vCPU-hours."]}}